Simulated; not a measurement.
{"formula": "Ca2PdSi", "space_group": "R3m", "property": "optical response and colour of a metal", "method": {"name": "r²SCAN+rVV10", "program": "dft", "known_error": "In our tests on 21 metals, its reflectance near 633 nm missed the measured one by 4 percentage points in the median, but by 19 to 28 in copper, TiN and AuAl₂, and in an earlier test by 38 in VN."}, "notes": ["The spectrum is that of independent particles, without local fields or spin–orbit coupling. The free electrons' damping isn't calculated, but taken as 0.1 eV. The transitions between bands are smeared by 0.1 eV, and their lifetimes, which would smooth peaks and dips, are left out.", "A reflectance is a flat surface's at normal incidence, and the colour is that of its mirror reflection in daylight. They and ε are means over polarisations. The film is free-standing and has that mean ε, and the sunlight is AM1.5G. The sphere is far smaller than the wavelength, and a value for a range is a mean over photon energy. The dip is the lowest clear local minimum from 390 to 750 nm, and its place is only rough.", "Local fields would change ε most for light polarised perpendicular to its layers.", "The lowest plasmon is taken as the first energy at which ε₁ rises through zero with an ε₂ under 2, or under 5 if that zero is sharp. The strongest peak of energy loss can lie far higher."], "values": {"unscreened_plasma_energy_of_free_electrons_eV": 3.91, "least_unscreened_plasma_energy_over_polarisations_eV": 2.55, "polarisation_of_plasmon_and_onset": "across c", "lowest_plasmon_eV": 4.05, "interband_onset_eV": null, "width_of_clear_window_above_plasmon_eV": 0.0, "reflectance_percent": {"450 nm": 37, "550 nm": 49, "633 nm": 65, "650 nm": 67}, "permittivity_at_633_nm": {"ε1": -5.9, "ε2": 5.3}, "dip_in_reflectance": {"wavelength_nm": 480, "reflectance_percent": 34}, "interband_ε2": {"0.5 eV": 34, "0.75 eV": 50, "1 eV": 27, "1.25 eV": 13, "1.5 eV": 7.7, "2 eV": 4.9, "3 eV": 3.7, "5 eV": 5.1}, "plasmonic_quality_−ε1/ε2_at_633_nm": 1.1, "colour_CIELAB": {"L*": 76, "a*": 9, "b*": 15, "C*": 17}, "sunlight_absorbed_by_an_opaque_piece_percent": 39, "daylight_through_a_10_nm_film_percent": 61, "width_of_hyperbolic_range_eV": 0.0, "absorption_of_a_small_sphere_in_water_um2_per_um3": {"400 to 700 nm": 44, "700 to 1350 nm": 7.2}, "mean_interband_ε2_from_800_to_2500_nm": 28}, "structure": {"cell": {"a": 4.191, "c": 22.468}, "sites": [["Ca", "3a", 0, 0, 0], ["Ca", "3a", 0, 0, 0.1691], ["Pd", "3a", 0, 0, 0.4174], ["Si", "3a", 0, 0, 0.7516]], "relaxed_in": "r²SCAN+rVV10", "starting_structure": "a guess, made by putting other elements into a known structure and scaling its cell"}, "ground_state": {"method": "r²SCAN+rVV10", "program": "dft", "energy_above_hull_meV_per_atom": 101, "magnetic_order": "none"}, "notes_on_the_results": {"notes": ["The free electrons' plasma energy is 3.91 eV (4.4 across c and 2.5 along c). The plasmon is given for light polarised across c, where the crystal conducts best. With the transitions between bands, the lowest plasmon lies at 4.05 eV, where that polarisation's ε₁ rises through zero and ε₂, with the free electrons' part, is 2.0. By axis, the lowest plasmons are: 4.05 eV across c and 6.35 eV (a zero at 0.42 eV is too damped) along c.", "Up to 8 eV, the mean ε₂ of the transitions between bands has local peaks of 59 at 0.7 eV and 5.0 at 5.0 eV. For light polarised across c, the ε₂ of the transitions between bands is already over 1 at 0.3 eV, the lowest energy that is looked at, so no onset is given. It is over 1 at the plasmon, so no clear window, in which it would stay under 1, opens there.", "At 633 nm, by axis, ε is −7.1 + 4.1i across c and −3.6 + 7.8i along c. Depending on the polarisation, it reflects 72% across c and 50% along c, a contrast of 22 points.", "Between 0.5 and 5 eV, a small sphere of it in water absorbs with its most prominent peak at 3.12 eV, where its cross-section for each volume is 76 μm² per μm³ and ε is −2.5 + 2.9i for the polarisation that absorbs most. The sphere's plasmon needs ε₁ near −3.5 and a small ε₂.", "From 6.36 eV to 7.74 eV, ε₁ is negative for one polarisation and positive for another, and that is the widest of several such stretches. But to count as hyperbolic it has to be larger in size than ε₂ in both, and no such range is 0.05 eV wide. Within that stretch it comes nearest at 7.52 eV, where ε is −0.25 + 2.3i across c and 0.44 + 1.9i along c.", "The remaining notes are on the crystal's structure and ground state.", "Another structure of this formula, one from Alexandria in space group P2_1/m, lies 39 meV per atom below the crystal."]}, "run_times": {"this_property": ["r²SCAN+rVV10 single point with independent-particle optics (4 atoms, 578 k-points, 289-point k-mesh for the optics, 69 bands, k·p interpolation between the k-points): 2.0 min on 4 vCPUs (Intel Xeon)."]}}